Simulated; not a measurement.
{"formula": "Ca2MgPd3Ga4", "space_group": "P-4m2", "property": "Bader charges", "method": {"name": "r²SCAN, with Bader's analysis of the density", "program": "our DFT code", "known_error": "In our tests on over 100 crystals, our DFT code's and VASP's mean charges of an element differed by 0.01 e in the median, and by about 0.3 e at most, in perchlorates, where our DFT code's match a calculation with all the electrons."}, "notes": ["Sites are numbered by element in the order of the structure's list, and are given only where an element's atoms differ by 0.05 e or more.", "A Bader charge is not an oxidation state: in a salt it's usually smaller, and in an alloy it also counts how the atoms share the space.", "Our own script averages the atoms' charges, and gives any maximum of the density on a bond between two like atoms of a non-metal or metalloid to those atoms.", "Electrons between the atoms, as in an electride, count as an atom's unless the density has a maximum there."], "structure": {"cell": {"a": 4.135, "c": 11.323}, "sites": [["Ca", "2g", 0, 0.5, 0.2607], ["Mg", "1a", 0, 0, 0], ["Pd", "1b", 0.5, 0.5, 0], ["Pd", "2g", 0, 0.5, 0.6307], ["Ga", "1c", 0.5, 0.5, 0.5], ["Ga", "1d", 0, 0, 0.5], ["Ga", "2g", 0, 0.5, 0.8514]], "relaxed_in": "r²SCAN", "starting_structure": "a calculated one from the Alexandria database"}, "values": {"mean_charges_e": {"Ca": 1.41, "Mg": 1.5, "Pd": -1.18, "Ga": -0.2}, "charges_of_unlike_sites_e": {"Pd1": -1.24, "Pd2": -1.14, "Ga1": 0.26, "Ga2": 0.28, "Ga3": -0.67}, "mean_basin_volumes_Å3": {"Ca": 14.2, "Mg": 6.8, "Pd": 25.4, "Ga": 20.5}}, "ground_state": {"method": "r²SCAN", "program": "our DFT code", "energy_above_hull_meV_per_atom": 67, "magnetic_order": "none"}, "run_times": {"this_property": ["Our DFT code, r²SCAN single point with Bader charges (10 atoms, 432 k-points): 27 s on 4 vCPUs (AMD EPYC)."]}}